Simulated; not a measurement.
{"formula": "Y6AgGa2", "space_group": "Immm", "property": "electric field gradients and quadrupole couplings", "method": {"name": "r²SCAN", "program": "dft", "known_error": "In our tests on 74 crystals, 83 quadrupole couplings of various elements lay typically 10% from the measured ones, and within 25% four times in five, though small ones can be far off."}, "notes": ["The gradients are for atoms at rest. Vzz is the tensor's principal value of largest size. A coupling is the size of eQVzz/h, for the isotope's tabulated quadrupole moment Q (Stone, IAEA, INDC(NDS)-0833, 2021). A site's number counts its element's sites in the structure's order."], "caution": "Some of these results are doubtful; see the notes after them.", "structure": {"cell": {"a": 9.648, "b": 9.7, "c": 10.427}, "sites": [["Y", "8l", 0, 0.299, 0.3236], ["Y", "8m", 0.1948, 0, 0.2477], ["Y", "8n", 0.1795, 0.2743, 0], ["Ag", "2a", 0, 0, 0], ["Ag", "2c", 0.5, 0.5, 0], ["Ga", "4e", 0.3546, 0, 0], ["Ga", "4j", 0.5, 0, 0.3798]], "relaxed_in": "r²SCAN", "starting_structure": "a calculated one from the Alexandria database"}, "values": {"sites": {"Y1": {"Vzz_1e21_V_per_m2": -3.01, "asymmetry": 0.76}, "Y2": {"Vzz_1e21_V_per_m2": 5.9, "asymmetry": 1.0}, "Y3": {"Vzz_1e21_V_per_m2": -6.6, "asymmetry": 0.5}, "Ag1": {"Vzz_1e21_V_per_m2": 7.35, "asymmetry": 0.02}, "Ag2": {"Vzz_1e21_V_per_m2": 3.29, "asymmetry": 0.6}, "Ga1": {"Vzz_1e21_V_per_m2": 8.82, "asymmetry": 0.09, "Vzz_axis": "along a (towards a neighbouring Ga)", "isotope": "69Ga", "quadrupole_coupling_size_MHz": 36.5, "highest_NQR_line_MHz": 18.3}, "Ga2": {"Vzz_1e21_V_per_m2": -2.34, "asymmetry": 0.13, "Vzz_axis": "along b", "isotope": "69Ga", "quadrupole_coupling_size_MHz": 9.67, "highest_NQR_line_MHz": 4.85}}}, "ground_state": {"method": "r²SCAN", "program": "dft", "energy_above_hull_meV_per_atom": 22, "magnetic_order": "none"}, "notes_on_the_results": {"notes": ["By Löwdin's projections, Ga1's p orbital along the axis of Vzz holds 0.78 electrons, and the two across it 0.99 each on average; Ga2's p orbital along the axis of Vzz holds 1.00 electrons, and the two across it 0.91 each on average. These counts move charge from anions to cations, so they compare only between sites with like neighbours, and to about 0.03 electron. In our tests such counts followed large changes of a gradient, but not always those of about 10%.", "At Y1, Y2, Y3, Ag1 and Ag2, a coarser mesh of k-points may change the gradient by up to a quarter, or by 0.04 × 10²¹ V/m² where it is small.", "Where the asymmetry is near 1, Vzz's sign and axis say little."]}, "run_times": {"this_property": ["r²SCAN single point with electric field gradients, 2 runs (18 atoms): 18 s (192 k-points) and 30 s (384 k-points) on 16 vCPUs.", "r²SCAN single point (18 atoms, 192 k-points): 25 s on 16 vCPUs (AMD EPYC).", "Together these used 19 vCPU-minutes."]}}